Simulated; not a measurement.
{"material": "amorphous Fe₇₄Zr₁₃Si₇Co₆", "nominal_atomic_percent": {"Co": 6.0, "Fe": 74.0, "Si": 7.0, "Zr": 13.0}, "how_its_cells_were_made": "The learned potential PET-OMat-S 1.0 cooled 4 melts of about 100 atoms (starting temperature 1700 to 2000 K) at 19 to 22 K/ps, with its pressure corrected to DFT's, to 45% of their starting temperature, and then to 300 K in a few ps. VASP, in r²SCAN at one k-point, with collinear spin from a ferromagnetic start, then relaxed each glass's atoms and volume at 0 K. So fast a quench leaves more disorder than a real glass has, and the composition may really crystallise or unmix.", "cell": "Number 1 of 4. One cell's values scatter about the glass's.", "atoms_in_the_cell": {"Co": 6, "Fe": 74, "Si": 7, "Zr": 13}, "structure": {"method": "A learned potential's quench, relaxed in r²SCAN by VASP.", "cubic_cell_side_angstrom": 10.995, "positions_angstrom": {"Co": [[0.47, 7.62, 3.65], [5.18, 6.68, 8.26], [4.93, 1.22, 1.18], [9.21, 5.38, 7.1], [6.95, 3.38, 2.31], [2.19, 3.68, 8.69]], "Fe": [[6.03, 6.04, 1.78], [9.82, 0.44, 1.52], [3.39, 5.64, 9.51], [1.91, 5.83, 3.76], [7.05, 2.21, 4.93], [5.04, 9.53, 8.99], [7.3, 7.84, 2.79], [9.18, 2.54, 3.16], [3.87, 10.43, 3.32], [1.17, 9.66, 4.76], [3.26, 7.95, 4.18], [10.75, 3.37, 7.1], [4.77, 8.11, 2.28], [8.82, 2.92, 0.81], [6.96, 8.09, 9.06], [6.71, 10.66, 0.04], [10.13, 4.88, 0.77], [8.19, 5.35, 2.34], [10.52, 5.27, 3.09], [3.49, 1.58, 7.68], [5.72, 4.2, 4.08], [9.81, 0.65, 7.98], [7.88, 9.06, 5.02], [10.83, 0.72, 3.85], [4.74, 7.54, 6.23], [4.24, 10.12, 0.57], [1.77, 7.6, 6.0], [2.93, 10.65, 8.88], [3.32, 3.68, 3.98], [6.29, 6.56, 4.5], [6.09, 10.24, 2.53], [5.82, 0.14, 4.93], [9.93, 9.35, 3.47], [8.36, 0.23, 3.91], [3.08, 7.93, 8.17], [7.81, 0.32, 6.4], [4.14, 7.92, 10.59], [6.4, 8.4, 0.49], [7.4, 1.14, 1.9], [9.55, 7.34, 1.82], [7.55, 7.12, 6.65], [0.16, 8.86, 0.92], [4.8, 2.75, 5.87], [8.66, 9.31, 7.48], [2.02, 9.61, 10.67], [2.44, 8.36, 1.86], [2.76, 2.04, 2.44], [1.82, 7.34, 10.35], [9.03, 6.97, 4.27], [6.21, 9.39, 6.85], [6.61, 2.13, 10.73], [2.21, 3.0, 6.46], [6.24, 4.91, 6.48], [7.22, 10.93, 8.75], [2.87, 1.27, 4.71], [8.09, 6.64, 10.94], [7.28, 4.4, 10.86], [9.46, 4.99, 9.43], [1.38, 4.87, 10.66], [1.84, 4.27, 1.92], [10.51, 6.96, 10.49], [1.21, 1.31, 8.37], [0.87, 0.91, 6.13], [0.27, 2.41, 1.59], [7.29, 5.58, 8.65], [9.99, 10.38, 5.75], [9.51, 1.86, 5.63], [0.08, 5.64, 5.51], [10.25, 7.91, 6.04], [4.95, 0.92, 9.64], [9.29, 7.27, 8.47], [5.03, 1.88, 3.4], [3.3, 6.21, 1.13], [0.21, 0.27, 10.42]], "Si": [[0.88, 6.51, 1.48], [4.23, 5.85, 3.36], [5.64, 6.05, 10.45], [8.72, 1.04, 10.26], [5.67, 0.91, 7.27], [5.51, 8.88, 4.44], [8.24, 9.7, 1.78]], "Zr": [[7.95, 2.82, 7.99], [0.59, 9.32, 8.05], [3.48, 10.07, 6.25], [2.53, 1.81, 10.7], [5.02, 3.66, 8.74], [1.47, 10.82, 2.08], [4.57, 3.86, 1.11], [9.12, 9.36, 10.21], [10.71, 2.86, 9.82], [0.84, 5.93, 8.13], [3.46, 5.34, 6.23], [0.66, 3.21, 4.34], [8.48, 4.44, 4.94]]}}, "density": {"method": "The volume that VASP's r²SCAN gave after the learned potential's quench.", "known_error": "Against 31 measured amorphous metals it was 3% high on average, and its root-mean-square error in a change was 9%.", "g_per_cm3": 7.33}}